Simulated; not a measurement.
{"formula": "TiIrZn3", "space_group": "P2_1/m", "property": "relaxed structure and formation energy", "method": {"name": "r²SCAN", "program": "dft", "known_error": "On alloys and other crystals with few anions or none in our tests, it missed measured formation enthalpies by 0.05 eV per atom and volumes by 1.5% on average. Its competing phases and elements may have used any of our builds. Put on one zero, their energies agreed within 0.13 meV per atom in nine of ten, but about one magnetic run in fifty ended in another state."}, "notes": ["A learned potential took the relaxation's first steps, and DFT finished it. No distortion of lower symmetry was looked for, except any that an order of spins or orbitals brings, so the crystal may be unstable against one.", "The values with spin–orbit coupling rest on a further run, with no atom moved. All the others leave it out.", "The hull is built from a list of measured and predicted phases of these elements, in the same method. Most of those were relaxed by a learned potential and then loosely by DFT, which in a few left the potential's cell as it was.", "In our tests the cohesive energies of 22 transition metals missed by 0.4 eV per atom on average, and a compound carries its elements' errors in proportion.", "The states at the Fermi level are averaged over about 0.1 eV.", "A label such as Zn1 counts that element's sites, in the structure's order.", "The formation energy is relative to ω-Ti (lower in r²SCAN than its usual form), fcc Ir and hcp Zn.", "Our list of phases has no other structure of this formula, so none was compared."], "values": {"formation_energy_eV_per_atom": -0.369, "energy_above_hull_meV_per_atom": 70, "cohesive_energy_eV_per_atom": 3.61, "band_gap_eV": 0.0, "states_at_fermi_level_per_eV_per_atom": 0.34, "unenhanced_sommerfeld_coefficient_mJ_per_K2_per_mol_of_atoms": 0.8, "density_g_per_cm3": 9.68, "volume_Å3_per_atom": 14.97, "magnetic_order": "none", "formation_energy_with_spin_orbit_eV_per_atom": -0.365, "band_gap_with_spin_orbit_eV": 0.0, "states_at_fermi_level_with_spin_orbit_per_eV_per_atom": 0.34, "dimensions_of_bonding": 3, "is_polar": false, "nearest_neighbours_Å": {"Zn–Zn": 2.45, "Ti–Ir": 2.48, "Ir–Zn": 2.6}, "neighbours": {"Ti": "4 Ir (1 at 2.48 and 3 at 2.68 Å), 9 Zn at 2.80 to 3.18 Å and 2 Ti at 3.25 Å", "Ir": "4 Ti (1 at 2.48 and 3 at 2.68 Å), 5 Zn (1 at 2.60, 2 at 2.61 and 2 at 2.63 Å) and 2 Ir at 2.99 Å", "Zn1": "1 Ir at 2.60 Å, 8 Zn at 2.63 to 2.82 Å and 3 Ti (1 at 3.00 and 2 at 3.15 Å)", "Zn2": "6 Zn at 2.45 to 2.82 Å, 2 Ir at 2.61 and 2.63 Å and 3 Ti (1 at 2.80, 1 at 3.00 and 1 at 3.18 Å)"}, "lowest_mixture_of_other_formulas": [{"formula": "TiIrZn", "space_group": "P-3m1", "share_of_atoms": 0.456, "formation_energy_eV_per_atom": -0.708, "structure_is_from": "OQMD"}, {"formula": "Ir3Zn22", "space_group": "C2/m", "share_of_atoms": 0.4, "formation_energy_eV_per_atom": -0.185, "structure_is_by_analogy": true}, {"formula": "TiZn2", "space_group": "P6_3/mmc", "share_of_atoms": 0.144, "formation_energy_eV_per_atom": -0.29, "structure_is_from": "the Materials Project"}], "energy_above_that_mixture_meV_per_atom": 70}, "structure": {"cell": {"a": 4.661, "b": 4.952, "c": 6.522, "beta": 96.24}, "sites": [["Ti", "2e", 0.1251, 0.25, 0.3749], ["Ir", "2e", 0.6751, 0.25, 0.5455], ["Zn", "2e", 0.9122, 0.25, 0.9244], ["Zn", "4f", 0.3751, 0.0026, 0.8079]], "relaxed_in": "r²SCAN", "before_relaxation": {"source": "a calculated one from the Alexandria database", "space_group": "P2_1/m", "cell": {"a": 4.704, "b": 5.007, "c": 6.601, "beta": 96.67}, "sites": [["Ti", "2e", 0.1247, 0.25, 0.3759], ["Ir", "2e", 0.677, 0.25, 0.5452], ["Zn", "2e", 0.9152, 0.25, 0.9253], ["Zn", "4f", 0.3776, 0.0019, 0.8068]]}}, "notes_on_the_results": {"notes": ["No lower state came from starting with parallel or opposed spins."]}, "run_times": {"relaxation_and_ground_state": ["The learned potential PET-MAD, first guess at the structure, which DFT may not use (10 atoms): 14 s on 4 vCPUs (AMD EPYC).", "r²SCAN single point, 4 runs (10 atoms): from 15 s to 20 s (both of those: 240 k-points, light settings) on 4 vCPUs (Intel Xeon), summing to 68 s.", "r²SCAN single point, 9 runs: from 7 s (10 atoms, 240 k-points, spin-polarised, light settings) to 16 s (20 atoms, 120 k-points, spin-polarised, light settings) on 16 vCPUs, summing to 1.8 min.", "r²SCAN relaxation (10 atoms, 240 k-points, 6 steps): 10 s on 16 vCPUs (AMD EPYC).", "r²SCAN single point with band energies (10 atoms, 280 k-points, bands at 388 k-points): 11 s on 16 vCPUs (AMD EPYC).", "r²SCAN single point with density of states (10 atoms, 126 k-points, 1,008-point k-mesh for the density of states): 9 s on 16 vCPUs (AMD EPYC).", "r²SCAN+SOC single point with density of states (10 atoms, 126 k-points, 1,008-point k-mesh for the density of states): 36 s on 16 vCPUs (AMD EPYC).", "Together these used 52 vCPU-minutes."]}}